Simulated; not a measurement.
{"formula": "CdZnTeSe", "space_group": "R3m", "property": "surface energy and band edges", "of": {"face": "(1 1 -2 3)", "terminations": ["Cd, with Se at 0.26 Å beneath it as cut", "Te, with Zn at 0.26 Å beneath it as cut"]}, "method": {"name": "r²SCAN+rVV10 on a slab", "program": "dft"}, "notes": ["The cut breaks 3.6 Cd–Se (2.65 Å), 3.6 Zn–Te (2.64 Å) and 1.8 Cd–Te (2.81 Å) bonds per nm², for the two new faces together.", "The slab's two sides differ, so its energy and stress are their means, and any pair of numbers is in the order of the terminations.", "The slab is bare and stoichiometric. A learned potential (PET-OMat) chose its cut.", "The values leave out spin–orbit coupling.", "The remaining notes are on the crystal's structure and ground state.", "Without spin–orbit coupling, a narrow gap in r²SCAN+rVV10 of a compound of Sb, Te, Hg or Tl can be too wide as well as too narrow.", "With spin–orbit coupling a gap in r²SCAN+rVV10 is usually too narrow, so it needn't be nearer the real one than the gap without."], "caution": "Some of these results are doubtful; see the notes after them.", "values": {"mean_surface_energy_J_per_m2": null, "ionisation_energy_eV": null, "electron_affinity_eV": null}, "structure": {"cell": {"a": 4.308, "c": 21.078}, "sites": [["Cd", "3a", 0, 0, 0], ["Zn", "3a", 0, 0, 0.4918], ["Te", "3a", 0, 0, 0.8666], ["Se", "3a", 0, 0, 0.3761]], "relaxed_in": "r²SCAN+rVV10", "starting_structure": "a calculated one from the Alexandria database", "slab": {"atoms": 40, "thickness_A": 20.6, "surface_cell": {"a": 7.45, "b": 7.46, "gamma": 80.4}}}, "ground_state": {"method": "r²SCAN+rVV10", "program": "dft", "energy_above_hull_meV_per_atom": 32, "magnetic_order": "none"}, "notes_on_the_results": {"notes": ["As cut, the slab has an electric field inside, from a polar cut or from charge that passes between its sides, and it wasn't relaxed. Another termination of this face needn't have one. Such a field tilts a slab's levels, and makes its energy depend on its thickness. So its figures are unreliable, and none is given as a value."], "on_the_method": {"known_error": "None applies, since it gives no value."}}, "run_times": {"this_property": ["The learned potential PET-OMat, first guess at the structure, which DFT may not use (4 atoms): 16 s on 4 vCPUs (AMD EPYC).", "The learned potential PET-OMat, screening and relaxations of candidate slabs, 4 runs (at most 128 atoms): from 52 s (1 face) to 2.7 min (12 faces) on 16 vCPUs (AMD EPYC), summing to 5.6 min.", "r²SCAN+rVV10 relaxation in a fixed cell, 6 runs (cell with vacuum): from 32 s (28 atoms, 9 k-points, 4 steps) to 4.1 min (80 atoms, 6 k-points, 7 steps) on 16 vCPUs (AMD EPYC), summing to 9.6 min.", "r²SCAN+rVV10 single point, 18 runs: from 23 s (28 atoms, 10 k-points, cell with vacuum) to 5.0 min (80 atoms, 14 k-points, cell with vacuum) on 16 vCPUs (AMD EPYC), summing to 32 min.", "r²SCAN+rVV10 single point, 9 runs: from 13 s (4 atoms, 108 k-points) to 2.9 min (4 atoms, 1,872 k-points) on 4 vCPUs (AMD EPYC), summing to 8.2 min.", "r²SCAN+rVV10 single point with band energies, 3 runs (cell with vacuum): from 1.7 min (40 atoms, 10 k-points, bands at 21 k-points) to 7.3 min (80 atoms, 14 k-points, bands at 15 k-points) on 16 vCPUs (AMD EPYC), summing to 11 min.", "r²SCAN+rVV10 single point with band energies, 2 runs (4 atoms, bands at 1 k-point): 9 s (64 k-points) and 12 s (196 k-points) on 4 vCPUs (AMD EPYC).", "HSE06 single point (4 atoms, 196 k-points): 17 s on 16 vCPUs (AMD EPYC).", "HSE06 single point, 2 runs (28 atoms, cell with vacuum): 8.3 min (4 k-points) and 10 min (3 k-points) on 16 vCPUs (AMD EPYC).", "HSE06 single point (56 atoms, 4 k-points, cell with vacuum): 46 min on 32 vCPUs (AMD EPYC).", "Together these used 46 vCPU-hours.", "These runs were for 7 cuts of its faces together."]}}